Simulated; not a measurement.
{"property": "binding energies and charge levels of a defect pair", "host": "monoclinic HfO₂", "formula": "HfO2", "space_group": "P2_1/c", "defect": "F on a site of O next to In on a site of Hf", "symbol": "F_O–In_Hf", "method": "The defects' values and the gaps are calculated by DFT, and not measured. The main ones are the hybrid HSE06's, with PBE0's and r²SCAN's beside them where those were obtained. The program is the DFT code, a plane-wave PAW code, at 420 eV, with one mean-value k-point in each supercell. In every functional the cell is held at r²SCAN's lattice, and the host's sites and the distances between them are r²SCAN's. At each charge r²SCAN relaxed many starts in the small cell (sites, bonds made or broken, spins and random moves), and the best of those in the main cell. HSE06 then relaxed the best few at the charges that might be stable, with further starts where a carrier might settle on one atom. PBE0, whose gap is wider, relaxed HSE06's lowest states again. Charged cells have Kumagai and Oba's correction (Phys. Rev. B 89, 195205), by our own code, with the static permittivity. Band edges are the perfect crystal's in the same functional, a hybrid's from a coarse mesh plus r²SCAN's change to a fine one, and they aren't shifted to the measured gap. As a check of the size, r²SCAN's lowest structures were relaxed again in the large cell. There is no spin–orbit coupling, dispersion term or vibrational energy. Each run's spin is collinear and fixed. Open shells with no net spin were tried only on dangling bonds in a covalent crystal, or where some moments had turned over by themselves. Holes on separate anions were mostly tried only with parallel spins, so their net spin is undecided.", "known_error": "Against 60 measured levels of pairs, most of them in Si and none a deep one in an oxide, this method's HSE06 missed by 0.09 eV on average and by at most 0.42, so close levels or spins may be in the wrong order, and 14 of the 60 came out metastable or at or beyond a band's edge. Against 18 measured binding energies HSE06 missed by 0.21 eV on average and by at most 0.74, nearly always binding too strongly. Other functionals' values weren't checked against measurements. Levels in wide-gap oxides and nitrides are probably less sure, since they move with the share of exact exchange. The large cell moved about 95% of r²SCAN's levels and bindings by 0.09 eV or less, though it tends to move a layered host's further. Searching 61 defects again, with three times the random moves, found a lower state in HSE06 for 5 of them, by 0.2 to 0.5 eV, and at 7 of 183 stable charges.", "definitions": "The two parts are nearest neighbours of their kinds of site, and an interstitial lies beside its partner or on an atom beside it. A binding energy is the separate parts' energy less the pair's, so it's positive where they attract. At a fixed charge the parts share it in the cheapest way that their counted states allow, which may leave a hole (h⁺) or an electron (e⁻) to the crystal. At a given Fermi level each has its own stable charge, and electrons come and go at that level. A neutral defect is the lowest of its neutral state and its charged ones with their carriers given to the crystal, at the band's edge or self-trapped. Each charge has the lowest sites, shape and spin that were found for it, so a level may join states on unlike sites. Levels are thermodynamic. Stable charges, structures and unlabelled values are HSE06's. A level at or just beyond an edge is of a localised state, and may lie inside the real gap, above all where HSE06's is too narrow. Another functional's values are for the same charges, from its own valence band, and may lie outside its own gap. They're left out where no such state was obtained in it, or its lowest isn't counted. A state isn't counted if a carrier has over 30% of its weight spread on the far half of the atoms, so shallow, hydrogen-like levels are missing, and such a donor or acceptor shows as charged across the gap. Nor is one in which the host breaks down at an extreme charge, by joining its anions with more holes than the parts bring or by further atoms leaving their sites, though most that have a milder charge's shape do count, as do most pairs with v_O at +2. Such states weren't searched in full. A state's energy is its cell's less the perfect cell's, with its electrons exchanged at the valence band's top and no reservoir for its atoms. Its nearest atoms are in Å from its middle. An atom's moment is the spin in its share of the cell, which can be a neighbour's dangling bond's. A small v is a vacancy.", "notes_with_values_in_HSE06_unless_they_name_another_method": ["Some of these results are doubtful; see the notes after them."], "band_gap_eV": {"HSE06": 5.69, "PBE0": 6.45, "r2SCAN": 4.59}, "binding_energies": {"at_fixed_charge": [{"reaction": "F_O(+1) + In_Hf(0) → F_O–In_Hf(+1)", "binding_eV": {"HSE06": 0.3, "PBE0": 0.31}}, {"reaction": "F_O(+1) + In_Hf(-1) → F_O–In_Hf(0)", "binding_eV": {"HSE06": 0.55, "PBE0": 0.55, "r2SCAN": 0.52, "r2SCAN_in_the_large_cell": 0.53}}, {"reaction": "F_O(-1) + In_Hf(-1) → F_O–In_Hf(-2)", "binding_eV": {"HSE06": 1.24, "PBE0": 1.27, "r2SCAN": 1.06}}], "by_fermi_level_in_HSE06": [{"fermi_level": "the host's own trapped hole's", "reaction": "F_O(+1) + In_Hf(+1) + e⁻ → F_O–In_Hf(+1)", "doubt": "Undecided, since in HSE06 it would move by -0.8 eV with the rearranged states that aren't counted.", "binding_eV": {"HSE06": 0.06}}, {"fermi_level": "mid-gap", "reaction": "F_O(+1) + In_Hf(-1) → F_O–In_Hf(0)", "binding_eV": {"HSE06": 0.55}}, {"fermi_level": "the conduction band's bottom", "reaction": "F_O(-1) + In_Hf(-1) → F_O–In_Hf(-2)", "binding_eV": {"HSE06": 1.24}}], "between_neutral_defects_in_HSE06": {"binding_eV": {"HSE06": 5.5}, "with_their_carriers_in_the_crystal": []}, "further_apart_in_r2SCAN": {"charge": 0, "about": "Some pairings beyond nearest neighbours, on the nearest pair's kinds of site, each relaxed once at its spin, with no search. A negative energy means that it's bound more strongly.", "pairings": [{"sites_apart_Å": 3.57, "energy_above_the_nearest_pair_eV": {"r2SCAN": 0.31}}, {"sites_apart_Å": 3.73, "energy_above_the_nearest_pair_eV": {"r2SCAN": 0.36}}, {"sites_apart_Å": 3.92, "energy_above_the_nearest_pair_eV": {"r2SCAN": 0.33}}, {"sites_apart_Å": 4.28, "energy_above_the_nearest_pair_eV": {"r2SCAN": 0.33}}, {"sites_apart_Å": 4.52, "energy_above_the_nearest_pair_eV": {"r2SCAN": 0.33}}, {"sites_apart_Å": 4.77, "energy_above_the_nearest_pair_eV": {"r2SCAN": 0.32}}, {"sites_apart_Å": 4.87, "energy_above_the_nearest_pair_eV": {"r2SCAN": 0.36}}, {"sites_apart_Å": 4.98, "energy_above_the_nearest_pair_eV": {"r2SCAN": 0.36}}]}}, "stable_charges_in_HSE06": [1, 0, -2], "charge_transition_levels": [{"transition": "(+1/0)", "above_valence_band_eV": {"HSE06": 0.32, "PBE0": 0.71}, "below_conduction_band_in_HSE06_eV": 5.36}, {"transition": "(0/-2)", "above_valence_band_eV": {"HSE06": 5.24, "PBE0": 5.63, "r2SCAN": 4.46, "r2SCAN_in_the_large_cell": 4.48}, "below_conduction_band_in_HSE06_eV": 0.44}], "levels_of_metastable_charges_between": [{"transition": "(-1/-2)", "above_valence_band_eV": {"HSE06": 4.63}, "below_conduction_band_in_HSE06_eV": 1.06}], "parts_alone": {"F_O": {"stable_charges_in_HSE06": [1, 0, -1], "charge_transition_levels": [{"transition": "(+1/0)", "above_valence_band_eV": {"HSE06": 5.53, "PBE0": 5.93}, "below_conduction_band_in_HSE06_eV": 0.16}, {"transition": "(0/-1)", "above_valence_band_eV": {"HSE06": 5.65, "PBE0": 6.05}, "below_conduction_band_in_HSE06_eV": 0.04}]}, "In_Hf": {"stable_charges_in_HSE06": [1, 0, -1], "charge_transition_levels": [{"transition": "(+1/0)", "above_valence_band_eV": {"HSE06": 0.35, "PBE0": 0.73}, "below_conduction_band_in_HSE06_eV": 5.34}, {"transition": "(0/-1)", "above_valence_band_eV": {"HSE06": 0.57, "PBE0": 0.95, "r2SCAN": 0.09, "r2SCAN_in_the_large_cell": 0.07}, "below_conduction_band_in_HSE06_eV": 5.11}]}}, "states": [{"method": "HSE06", "charge": 1, "stable_for_fermi_levels_eV": [0.0, 0.32], "net_spin_μB": 1, "structure": "One F lies on a 3-fold site of O, with 2 Hf at 2.13 to 2.15 Å, 1 In at 2.38 Å and 4 O at 2.54 to 2.71 Å. One In lies on a 7-fold site of Hf, with 6 O at 2.08 to 2.30 Å and 1 F at 2.38 Å. Those two atoms are 2.38 Å apart. Its largest moments, in μB, are 0.83 on O.", "energy_eV": {"HSE06": 9884.077}, "of_which_Kumagai_Oba_correction_eV": -0.017, "nearest_atoms": ["F 0.45 -0.43 1.01", "In -0.45 0.43 -1.01", "O 1.40 1.31 -0.66", "O -1.10 1.82 -2.45", "Hf 2.19 0.77 1.21", "Hf -0.90 -1.96 1.69", "O -1.50 1.88 0.24", "O -1.87 -0.85 0.06", "O 0.82 -1.24 -1.64", "O -1.51 -0.79 -2.66", "O -0.08 -1.20 3.50", "O 0.88 -2.95 1.91", "O 0.90 2.17 1.91", "O 2.74 -0.73 2.61", "O 3.18 -0.85 0.00"], "next_state_found": {"method": "HSE06", "higher_by_eV": {"HSE06": 0.08}, "net_spin_μB": 1, "structure": "One F lies on a 3-fold site of O, with 2 Hf at 2.14 to 2.16 Å, 1 In at 2.40 Å and 5 O at 2.58 to 2.74 Å. One In lies on a 7-fold site of Hf, with 6 O at 2.09 to 2.24 Å and 1 F at 2.40 Å. Those two atoms are 2.40 Å apart. Its largest moments, in μB, are 0.80 on O and 0.10 on O."}}, {"method": "HSE06", "charge": 0, "stable_for_fermi_levels_eV": [0.32, 5.24], "net_spin_μB": 0, "structure": "One F lies on a 3-fold site of O, with 2 Hf at 2.13 to 2.15 Å, 1 In at 2.37 Å and 4 O at 2.55 to 2.71 Å. One In lies on a 7-fold site of Hf, with 6 O at 2.09 to 2.33 Å and 1 F at 2.37 Å. Those two atoms are 2.37 Å apart.", "energy_eV": {"HSE06": 9884.401}, "of_which_Kumagai_Oba_correction_eV": 0, "nearest_atoms": ["F 0.41 -0.39 1.04", "In -0.41 0.39 -1.04", "O 1.36 1.40 -0.61", "O 0.74 -1.24 -1.68", "O -1.11 1.82 -2.44", "Hf 2.17 0.80 1.22", "Hf -0.93 -1.94 1.69", "O -1.91 -0.83 0.07", "O -1.52 1.89 0.24", "O -1.61 -0.77 -2.67", "O -0.12 -1.19 3.51", "O 0.86 -2.91 1.90", "O 0.86 2.19 1.94", "O 2.70 -0.72 2.62", "O 3.13 -0.80 0.01"], "next_state_found": {"method": "HSE06", "higher_by_eV": {"HSE06": 0.12}, "net_spin_μB": 0, "structure": "One F lies on a 3-fold site of O, with 2 Hf at 2.13 to 2.24 Å, 1 In at 2.19 Å and 5 O at 2.44 to 2.76 Å. One In lies on a 7-fold site of Hf, with 6 O at 2.10 to 2.29 Å and 1 F at 2.19 Å. Those two atoms are 2.19 Å apart."}}, {"method": "HSE06", "charge": -1, "stable_for_fermi_levels_eV": null, "net_spin_μB": 1, "structure": "One F lies on a 3-fold site of O, with 2 Hf at 2.09 to 2.19 Å, 1 In at 2.27 Å and 1 O at 2.37 Å. One In lies on a 7-fold site of Hf, with 6 O at 2.16 to 2.41 Å and 1 F at 2.27 Å. Those two atoms are 2.27 Å apart. Its largest moments, in μB, are 0.40 on In.", "energy_eV": {"HSE06": 9890.262}, "of_which_Kumagai_Oba_correction_eV": 0.193}, {"method": "HSE06", "charge": -2, "stable_for_fermi_levels_eV": [5.24, 5.69], "net_spin_μB": 0, "structure": "One F lies between the sites, with 3 Hf at 2.09 to 2.52 Å and 5 O at 2.25 to 2.54 Å. One In lies 0.82 Å from a 7-fold site of Hf, with 4 O at 2.11 to 2.72 Å. A 3-fold site of O is empty, 1.69 Å from the F and 1.37 Å from the In. Those two atoms are 2.79 Å apart.", "energy_eV": {"HSE06": 9894.887}, "of_which_Kumagai_Oba_correction_eV": 0.509, "nearest_atoms": ["F -0.32 -1.17 -0.83", "In 0.66 0.97 0.67", "Hf -1.49 -1.37 0.88", "O 0.25 2.98 1.16", "Hf -1.03 0.82 -1.81", "O 2.05 -0.26 1.93", "O 0.29 -0.35 -2.84", "O 0.58 1.95 -1.47", "O -2.61 -0.23 -0.74", "O 0.21 -2.46 1.23", "O 0.70 -3.35 -1.50", "Hf 1.73 -1.71 -2.19", "O -2.22 -2.82 -0.53", "O 2.52 -0.36 -0.81", "O 2.57 2.39 2.18", "O -0.79 -0.73 2.81", "O -2.15 2.42 -0.54"], "next_state_found": {"method": "HSE06", "higher_by_eV": {"HSE06": 0.03}, "net_spin_μB": 0, "structure": "One F lies between the sites, with 3 Hf at 2.16 to 2.67 Å, 6 O at 2.31 to 2.69 Å and 1 In at 2.41 Å. One In lies 0.58 Å from a 7-fold site of Hf, with 5 O at 2.24 to 2.71 Å and 1 F at 2.41 Å. A 3-fold site of O is empty, 1.61 Å from the F and 1.48 Å from the In. Those two atoms are 2.41 Å apart."}}, {"method": "HSE06", "charge": -3, "stable_for_fermi_levels_eV": null, "net_spin_μB": 1, "structure": "One F lies between the sites, with 3 Hf at 2.06 to 2.61 Å and 5 O at 2.24 to 2.55 Å. One In lies 0.81 Å from a 7-fold site of Hf, with 3 O at 2.12 to 2.38 Å. A 3-fold site of O is empty, 1.67 Å from the F and 1.38 Å from the In. Those two atoms are 2.83 Å apart. Its largest moments, in μB, are 0.28 on Hf and 0.13 on In.", "energy_eV": {"HSE06": 9900.62}, "of_which_Kumagai_Oba_correction_eV": 1.003}, {"method": "HSE06", "charge": -4, "stable_for_fermi_levels_eV": null, "net_spin_μB": 0, "structure": "One F lies between the sites, with 3 Hf at 2.04 to 2.68 Å and 5 O at 2.23 to 2.59 Å. One In lies 0.84 Å from a 7-fold site of Hf, with 3 O at 2.14 to 2.44 Å. A 3-fold site of O is empty, 1.65 Å from the F and 1.36 Å from the In. Those two atoms are 2.82 Å apart.", "energy_eV": {"HSE06": 9906.478}, "of_which_Kumagai_Oba_correction_eV": 1.675}, {"method": "HSE06", "charge": -5, "stable_for_fermi_levels_eV": null, "net_spin_μB": 1, "structure": "One In lies between the sites, with 2 O at 2.14 to 2.31 Å, 1 F at 2.73 Å and 1 Hf at 2.76 Å. One F lies between the sites, with 3 Hf at 2.18 to 2.64 Å, 7 O at 2.31 to 2.77 Å and 1 In at 2.73 Å. A 7-fold site of Hf is empty, 1.36 Å from the In and 3.02 Å from the F. A 3-fold site of O is empty, 1.06 Å from the In and 2.37 Å from the F. The two empty sites are 2.05 Å apart. Those two atoms are 2.73 Å apart. Its largest moments, in μB, are 0.37 on Hf.", "energy_eV": {"HSE06": 9912.795}, "of_which_Kumagai_Oba_correction_eV": 2.536}, {"method": "HSE06", "charge": -6, "stable_for_fermi_levels_eV": null, "net_spin_μB": 0, "structure": "One In lies between the sites, with 2 O at 2.14 to 2.47 Å and 1 Hf at 2.67 Å. One F lies between the sites, with 3 Hf at 2.17 to 2.53 Å and 6 O at 2.29 to 2.65 Å. A 7-fold site of Hf is empty, 1.48 Å from the In and 3.03 Å from the F. A 3-fold site of O is empty, 1.02 Å from the In and 2.44 Å from the F. The two empty sites are 2.05 Å apart. Those two atoms are 2.83 Å apart. Of the host's other atoms, these have drawn together: Hf–O from 3.73 to 2.89 Å.", "energy_eV": {"HSE06": 9918.625}, "of_which_Kumagai_Oba_correction_eV": 3.517}], "search": {"charges_tried": [-6, -5, -4, -3, -2, -1, 0, 1, 2], "r2SCAN_relaxations_in_the_small_cell": 484, "r2SCAN_relaxations_in_the_main_cell": 42, "HSE06_relaxations": 31}, "host_crystal": {"lattice": "relaxed in r²SCAN", "primitive_cell_Å": ["5.1140 0.0000 -0.0063", "0.0000 5.1815 0.0000", "-0.8642 0.0000 5.2243"], "atoms_Å": ["Hf 0.8923 0.2168 1.5230", "Hf 3.3574 4.9648 3.6950", "Hf 3.7896 2.8075 1.0828", "Hf 0.4602 2.3740 4.1351", "O -0.1845 3.8465 2.7241", "O 4.4343 1.3350 2.4938", "O 4.0022 1.2557 5.1060", "O 0.2476 3.9258 0.1120", "O 1.6318 0.8613 3.4243", "O 2.6180 4.3202 1.7937", "O 2.1859 3.4521 4.4058", "O 2.0639 1.7294 0.8121"], "static_permittivity_in_r2SCAN_xx_yy_zz": [19.8, 18.3, 15.0], "supercells": {"small": {"atoms": 96, "nearest_image_Å": 10.6}, "main": {"atoms": 144, "nearest_image_Å": 12.4, "matrix": [[-1, 2, -1], [1, 2, 1], [2, -1, -1]], "k_point": [0.23, -0.23, -0.208]}, "large": {"atoms": 288, "nearest_image_Å": 15.9}}}, "notes_on_the_results": {"notes_with_values_in_HSE06_unless_they_name_another_method": ["As the cell gives it, F_O would also take the charge -2 within 0.3 eV of the conduction band. That isn't counted, as those electrons may be the host's own, and so may those of any level as near to that band.", "In_Hf(+1) has a state in which atoms of the host have joined or left their sites to take the further holes, which isn't counted. It would lie under the less positive charges for a Fermi level below 0.79 eV. The state that is given lies 0.66 eV above it.", "In_Hf(+2) has a state in which atoms of the host have joined or left their sites to take the further holes, which isn't counted. It would lie under the less positive charges for a Fermi level below 0.59 eV.", "In HSE06 the host traps a hole by itself, 0.10 eV from the band's edge, so a further one that a defect holds no more than 0.05 eV deeper isn't counted."]}, "run_times": ["search of many r²SCAN relaxations, four at a time, in the small cell, 12 runs (96 atoms): 1,507 to 4,144 s each on 16 vCPUs (AMD EPYC).", "r²SCAN relaxation, in the main cell, 51 runs: 79 to 584 s each on 8 vCPUs (AMD EPYC, Intel Xeon).", "HSE06 band edges, in the primitive cell (12 atoms): 17 s on 32 vCPUs (AMD EPYC).", "r²SCAN band edges, in the primitive cell, 2 runs (12 atoms): 8 to 42 s each on 32 vCPUs (AMD EPYC).", "HSE06 relaxation, in the main cell, 32 runs: 7 to 26 s each on one H100.", "r²SCAN relaxation, in the large cell: 94 s on 32 vCPUs (AMD EPYC).", "r²SCAN relaxation, in the large cell, 4 runs: 7 to 12 s each on one H100.", "PBE0 relaxation, in the main cell, 7 runs: 6 to 21 s each on one H100.", "PBE0 band edges, in the primitive cell (12 atoms): 15 s on 32 vCPUs (AMD EPYC)."]}